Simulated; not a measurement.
{"formula": "Cd2ZnTe2Se", "space_group": "Cmc2_1", "property": "point defect", "of": {"defect": "Li on Zn's site"}, "method": {"name": "DD-RSH-CAM supercell at one k-point, with the atoms held where r²SCAN+rVV10 left them after a search in PBEsol, and corrected for its size", "program": "VASP 6.6.1, with our DFT code for the band gap and the permittivities, and pydefect 0.10.1 for the correction", "known_error": "Four deep acceptors' levels were 0.4 to 1.2 eV deeper than measured."}, "notes": ["Charges from +1 to −1 were calculated, in a supercell of 48 atoms whose images lie 10.4 Å apart. There, at one mean-value k-point, away from Γ, VASP relaxed eight defect structures with PBEsol, and then, with r²SCAN+rVV10, the best at each charge that the defect held. A relaxation stops, often at its first step in the second functional, once it is predicted to gain under 4 meV more in the first or 8 meV in the second, and that gain is counted. One that runs out of steps may have up to 50 meV left. The size correction (after Kumagai and Oba) uses a static permittivity of 10.0 to 10.5 by axis.", "Only the nearest neighbours are listed, so longer bonds may be left out.", "A shallow level's depth isn't the hybrid's own, since the model takes its mass and permittivity from the study in r²SCAN.", "The remaining notes are on the crystal's structure and ground state.", "The gap in r²SCAN+rVV10 is typically 20 to 30% too narrow, by our tests.", "With spin–orbit coupling a gap in r²SCAN+rVV10 is usually too narrow, so it needn't be nearer the real one than the gap without."], "caution": "Some of these results are doubtful; see the notes after them.", "values": {"host_band_gap_eV": 2.2, "stable_charges": [0, -1], "transition_levels": [{"charges": "0/-1", "above_valence_band_eV": 0.06, "below_conduction_band_eV": 2.14, "kind": "shallow acceptor"}]}, "structure": {"cell": {"a": 13.283, "b": 7.594, "c": 7.158}, "sites": [["Cd", "8b", 0.1564, 0.1779, 0], ["Zn", "4a", 0, 0.3558, 0.4768], ["Te", "8b", 0.1562, 0.1794, 0.6063], ["Se", "4a", 0, 0.3562, 0.1321]], "relaxed_in": "r²SCAN+rVV10", "starting_structure": "a calculated one from the Alexandria database"}, "ground_state": {"method": "r²SCAN+rVV10", "program": "our DFT code", "energy_above_hull_meV_per_atom": 30, "magnetic_order": "none"}, "notes_on_the_results": {"notes": ["VASP then ran DD-RSH-CAM on two of the defect's structures and on the perfect cell, with the atoms held. Those are the states that were stable in r²SCAN or might become so, and the hybrid hasn't tested any other charge. The valence-band top is the perfect cell's highest level, moved by r²SCAN's step from its k-point to the true top, and the gap of 2.2 eV is DD-RSH-CAM's by our DFT code. These values leave out spin–orbit coupling, which narrows the ground state's gap by 0.20 eV. DD-RSH-CAM's share of exact exchange falls from 100% at short range to 14% at long range, which is the inverse of the crystal's electronic permittivity, and is half way between at 0.4 Å.", "As the Fermi level rises through the gap, the defect's charge goes from 0 to −1. (0/−1) is shallow: no deeper state of its hole was found, and a hydrogen-like model with a calculated band mass of 0.47 free-electron masses binds it by roughly 0.061 eV. No positive state was found to be stable in the gap.", "Counting from the valence-band top, the study from r²SCAN+rVV10's energies, in HSE06's gap of 1.7 eV, has (0/−1) shallow, about 0.061 eV from the valence-band top by a hydrogen-like model.", "At a charge of −1, it has 2 Se at 2.48 Å and 2 Te at 2.70 Å, where Zn had 2 Se at 2.46 Å and 2 Te at 2.64 Å.", "In DD-RSH-CAM some of the charge is in a band at a charge of 0, so that state is left out.", "These further numbers aren't settled. A state at a charge of 0 isn't counted, since some of the charge is in a band. If it is counted, then by DD-RSH-CAM's own states, at 0 and −1, (0/−1) lies 0.25 eV above the valence-band top. The energy of so spread a hole depends on the cell. At its one k-point, the perfect crystal's highest filled level lies 0.21 eV below the valence-band top, and the hole gains up to 0.23 eV by exchange with itself."]}, "run_times": {"this_property": ["Our DFT code, r²SCAN DFPT permittivity and Born charges with their ground state (12 atoms, 72 k-points, 6×6×6 k-mesh for the density and further k-points of its own for the field's response): 8.9 min on 4 vCPUs (Intel Xeon 6975P-C).", "Our DFT code, RPA@r²SCAN dielectric matrix at one q-point with its ground state (12 atoms, 2 k-points, 1,506 empty bands, 150 eV screening cutoff): 56 s on 16 vCPUs (AMD EPYC).", "Our DFT code, DD-RSH-CAM single point (12 atoms, 48 k-points): 4.2 min on 16 vCPUs (AMD EPYC).", "Our DFT code, r²SCAN single point, 2 runs (12 atoms): 11 s (36 k-points) and 20 s (120 k-points) on 4 vCPUs (AMD EPYC 9R45).", "Our DFT code, r²SCAN single point with band energies, 3 runs (12 atoms): from 31 s (64 k-points, bands at 4 k-points) to 43 s (36 k-points, bands at 51 k-points) on 4 vCPUs (Intel Xeon), summing to 1.9 min.", "Our DFT code, HSE06 single point (12 atoms, 48 k-points): 3.2 min on 16 vCPUs (AMD EPYC).", "Our DFT code, r²SCAN DFPT Γ-point phonons, permittivity and Born charges with their ground state (12 atoms, 72 k-points, 6×6×6 k-mesh for the density and further k-points of its own for the field's response): 3.8 min on 16 vCPUs (Intel Xeon).", "pydefect, finite-size charge corrections, 8 runs: 2 s each on 4 vCPUs (Intel Xeon), summing to 16 s.", "Its runs, timed or not, include those on the perfect crystal, and the semilocal search for the defect's structures."]}}